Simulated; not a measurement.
{"formula": "Cu3AsO4", "space_group": "I-42m", "property": "Seebeck coefficient against doping and temperature", "of": {"carriers": "holes"}, "method": {"name": "Boltzmann equation at a constant relaxation time, on HSE06's bands with spin–orbit coupling", "program": "The DFT code and BoltzTraP2 26.3.1", "known_error": "In our tests on five undoped semimetals at 300 K, it had the wrong sign in two, and missed the measured coefficients by 8 to 79 μV/K, while it gave another, Fe₂VAl, a false gap of about 1 eV. In later tests with the DFT code on ScAs and WSi₂, whose bands overlap by over 1 eV, it had the right signs, and missed their small coefficients by up to 7 μV/K. Our only test on a doped crystal whose bands overlap by over 0.1 eV in r²SCAN was Cu₃SbSe₄, which is really a semiconductor, and there it missed measured coefficients by up to 370 μV/K. Our tests had bands that were fitted to HSE06's levels at fewer k-points."}, "notes": ["The undoped values hang on the gap, and the coefficient above all on the assumption that electrons and holes have the same relaxation time. At 300 K they hold only for a perfect crystal, since a real one's defects can outnumber so few carriers.", "Each mass is that of one parabolic band with as many holes and the same conductivity or Seebeck coefficient. Those are of the holes alone, and count the undoped crystal's own among them.", "The values without an axis are for grains of all orientations side by side.", "While one sign of carrier conducts, the coefficient depends on how the relaxation time changes with energy, and not on its length. The second set of values has scattering in proportion to the density of states, which in doped crystals missed measurements by more, nearly always falling short, and sometimes had the wrong sign.", "Doping only moves the Fermi level in the static crystal's bands, which is crude at 10²¹ per cm³. Phonon drag and polarons are left out, and whether the crystal can be so doped or so heated isn't calculated.", "The remaining notes are on the crystal's structure and ground state.", "r²SCAN binds monovalent Cu in oxides too weakly against divalent Cu and the metal, by about 0.1 eV for each Cu atom in our test against measurement. So it makes Cu₂O unstable against CuO and Cu, though the real one is stable.", "r²SCAN puts Cu's and Ag's filled d levels too high, so such a compound's gap is typically 0.8 to 1.5 eV too narrow, and can close."], "caution": "Some of these results are doubtful; see the notes after them.", "values": {"net_doping_per_cm3": [1e+18, 1e+19, 1e+20, 1e+21], "seebeck_coefficient_microvolt_per_K": {"300 K": [735, 545, 350, 178], "600 K": [-275, -24, 418, 243], "900 K": [-202, -201, 28, 268]}, "seebeck_coefficient_with_scattering_by_density_of_states_microvolt_per_K": {"300 K": [172, 440, 252, 81], "600 K": [-294, -379, -300, 150], "900 K": [-182, -196, -290, -238]}, "seebeck_coefficient_by_axis_microvolt_per_K": {"a": {"300 K": [742, 550, 356, 182], "600 K": [-262, 19, 421, 242], "900 K": [-196, -192, 58, 264]}, "c": {"300 K": [708, 522, 327, 155], "600 K": [-306, -149, 406, 249], "900 K": [-218, -222, -61, 285]}}, "conductivity_over_relaxation_time_1e18_per_ohm_m_s": {"300 K": [0.0074, 0.073, 0.72, 6.3], "600 K": [0.24, 0.13, 0.46, 4.2], "900 K": [1.6, 1.4, 0.72, 3.1]}, "conductivity_over_relaxation_time_by_axis_1e18_per_ohm_m_s": {"a": {"300 K": [0.0089, 0.088, 0.87, 7.8], "600 K": [0.25, 0.14, 0.56, 5.2], "900 K": [1.7, 1.5, 0.81, 3.7]}, "c": {"300 K": [0.0044, 0.044, 0.43, 3.4], "600 K": [0.21, 0.097, 0.25, 2.2], "900 K": [1.5, 1.2, 0.55, 1.8]}}, "undoped_seebeck_coefficient_microvolt_per_K": {"300 K": -545, "600 K": -281, "900 K": -202}, "undoped_seebeck_coefficient_with_scattering_by_density_of_states_microvolt_per_K": {"300 K": -625, "600 K": -282, "900 K": -180}, "undoped_seebeck_coefficient_by_axis_microvolt_per_K": {"a": {"300 K": -527, "600 K": -271, "900 K": -196}, "c": {"300 K": -588, "600 K": -305, "900 K": -217}}, "undoped_conductivity_over_relaxation_time_1e18_per_ohm_m_s": {"300 K": 0.0019, "600 K": 0.27, "900 K": 1.7}, "undoped_conductivity_over_relaxation_time_by_axis_1e18_per_ohm_m_s": {"a": {"300 K": 0.002, "600 K": 0.29, "900 K": 1.7}, "c": {"300 K": 0.0016, "600 K": 0.24, "900 K": 1.5}}, "undoped_carriers_of_each_sign_per_cm3": {"300 K": 1.9e+16, "600 K": 3.1e+18, "900 K": 2.1e+19}, "fermi_level_below_the_valence_band_top_eV": {"300 K": [-0.15, -0.09, -0.03, 0.04], "600 K": [-0.32, -0.26, -0.15, -0.02], "900 K": [-0.4, -0.38, -0.28, -0.1]}, "conductivity_mass_in_electron_masses": {"300 K": [3.8, 3.8, 3.9, 4.4], "600 K": [6.2, 6.2, 6.3, 6.7], "900 K": [8.8, 8.8, 8.9, 9.3]}, "seebeck_mass_in_electron_masses": {"300 K": [6.9, 6.9, 7.0, 7.9], "600 K": [7.0, 7.0, 7.0, 6.9], "900 K": [6.3, 6.3, 6.3, 6.2]}, "highest_power_factor_over_relaxation_time_1e10_W_per_m_K2_s": {"300 K": 20, "600 K": 25, "900 K": 22}, "doping_at_that_power_factor_per_cm3": {"300 K": 1e+21, "600 K": 1e+21, "900 K": 1e+21}, "seebeck_coefficient_at_that_power_factor_microvolt_per_K": {"300 K": 178, "600 K": 243, "900 K": 268}, "gap_of_these_bands_eV": 0.39}, "structure": {"cell": {"a": 4.576, "c": 9.147}, "sites": [["Cu", "2a", 0, 0, 0], ["Cu", "4d", 0, 0.5, 0.25], ["As", "2b", 0, 0, 0.5], ["O", "8i", 0.2169, 0.2169, 0.3911]], "relaxed_in": "r²SCAN", "starting_structure": "a calculated one from the Open Quantum Materials Database"}, "ground_state": {"method": "r²SCAN", "program": "dft", "energy_above_hull_meV_per_atom": 157, "magnetic_order": "none"}, "notes_on_the_results": {"notes": ["HSE06's levels were calculated at every k-point. A rough fit to them, from r²SCAN's bands, served only to choose the first of those k-points.", "The bands have a gap of 0.39 eV, against an overlap of 0.12 eV in r²SCAN with spin–orbit coupling.", "Within 0.3 eV of their top, the valence bands have maxima at a point near k = (0.56, 0, 0) (4 valleys, in one spin–orbit branch), at a point near k = (0.55, 0, 0.01) (4 valleys, in one spin–orbit branch, 0.05 eV lower), at Γ (one valley, in one spin–orbit branch, 0.09 eV lower), at the zone-boundary point k = (0.5, 0.5, 0.5) (2 valleys, 0.18 eV lower) and further off at other points. Here k is in the reciprocal axes of the conventional cell. Valleys with a barrier of under 15 meV between them count as one. Where the coupling parts the spins, a valley that is named for a point may lie beside it. Where two bands cross, the interpolation can make the crossing look like a valley.", "The sums count the calculated bands' states within 1.2 eV of the band edges, with BoltzTraP2's limit on the Fermi function's argument (fd._FD_XMAX) set to 60. For the second set, our script finds the mean squared velocity at each energy in bins of 0.005 meV, on up to eight randomly shifted k-meshes.", "BoltzTraP2 interpolated the bands from 97 k-points that symmetry leaves distinct, and misses further points near the edges by about 2 meV. As a check, the sums were repeated with those further points in the interpolation, with other random shifts. That changes the given tables of Seebeck coefficients and conductivities by 6% or less, with a coefficient's size taken as at least 86 μV/K and at most 500.", "If the real crystal has a gap, even HSE06 may leave it too narrow or closed, since the structure was relaxed without one, which can move the bonds that set it.", "The undoped crystal's own electrons and holes change the coefficient by 10 μV/K or more up to 10²⁰ per cm³ at 600 K and up to 10²¹ at 900 K, and the second set's often at heavier doping and lower temperature too. Those values, of which some even have their sign reversed, hang on the gap, and on giving electrons and holes the same relaxation time.", "The highest power factor is sought among the dopings of 10¹⁷ to 10²¹ per cm³ that give the coefficient the carriers' own sign, and leave the Fermi level within 0.5 eV of the gap. At 300, 600 and 900 K it is still rising at one of those limits."]}, "run_times": {"this_property": ["r²SCAN+SOC single point with band energies, 6 runs (8 atoms, 600 k-points): from 12 s (bands at 12 k-points) to 28 s (bands at 132 k-points) on 16 vCPUs (AMD EPYC), summing to 1.7 min.", "Gaussian-process model of a hybrid's correction to the bands, 5 runs: 2 to 4 s each on 4 vCPUs (Intel Xeon), summing to 14 s.", "HSE06+SOC single point with band energies, 4 runs (8 atoms, 75 k-points, light settings): from 66 s (bands at 12 k-points) to 86 s (bands at 18 k-points) on 16 vCPUs (AMD EPYC), summing to 5.1 min.", "HSE06+SOC single point with band energies, 2 runs (8 atoms, 75 k-points, light settings): 7.6 min (bands at 68 k-points) and 13 min (bands at 69 k-points) on 16 vCPUs (Intel Xeon).", "BoltzTraP2, band interpolation and Boltzmann transport, 2 runs (8 atoms, 20 bands): 25 s (137 irreducible k-points) and 33 s (97 irreducible k-points) on 4 vCPUs (AMD EPYC).", "BoltzTraP2, band interpolation and search for valleys (8 atoms, 20 bands, 97 irreducible k-points): 3 s on 4 vCPUs (AMD EPYC).", "Together these used 7.4 vCPU-hours."]}}